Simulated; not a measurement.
{"formula": "Rb3LiMn2Cl9", "space_group": "P-3m1", "property": "magnetic ground state among collinear orders", "method": {"name": "r²SCAN+U+rVV10 (U = 1.7 eV on Mn)", "program": "dft", "known_error": "On oxides and halides with a U in our tests, it told rightly whether a magnet has a net moment or is an antiferromagnet in 158 of 184, missed measured ordered moments by 0.3 μB on average, and gave an order to 10 of 11 that really have none. Its competing phases and elements may have used any of our builds. Put on one zero, their energies agreed within 0.13 meV per atom in nine of ten, but about one magnetic run in fifty ended in another state."}, "notes": ["The moments are spins alone, and a site's is that within a sphere whose radius is about 0.4 of its atom's shortest bond.", "The polarisation is averaged over about 0.1 eV."], "caution": "Some of these results are doubtful; see the notes after them.", "structure": {"cell": {"a": 6.993, "c": 8.607}, "sites": [["Rb", "1a", 0, 0, 0], ["Rb", "2d", "1/3", "2/3", 0.3428], ["Li", "1b", 0, 0, 0.5], ["Mn", "2d", "1/3", "2/3", 0.8265], ["Cl", "3e", 0.5, 0, 0], ["Cl", "6i", 0.1679, 0.8321, 0.6733]], "relaxed_in": "r²SCAN+U+rVV10 (U = 1.7 eV on Mn)", "starting_structure": "a calculated one from the Alexandria database"}, "values": {"magnetic_order": "ferromagnetic", "kind_of_order_is_decided_in_this_method": true, "net_moment_μB_per_formula_unit": 9.0, "magnetisation_T": 0.29, "site_moments_μB": {"Mn": 4.18}, "spin_polarisation_at_fermi_level_percent": 100, "whole_band_gap_of_the_insulating_spin_eV": 4.25, "list_of_orders": [{"order": "parallel spins", "energy_meV_per_magnetic_atom": 0}, {"order": "spins opposed in none of the Mn–Mn pairs at 5.02 Å and all at 6.92 Å", "energy_meV_per_magnetic_atom": 5.8}, {"order": "spins opposed in 1/6 of the Mn–Mn pairs at 5.02 Å and 1/3 at 6.92 Å", "energy_meV_per_magnetic_atom": 33}, {"order": "spins opposed in 1/3 of the Mn–Mn pairs at 5.02 Å and 1/3 at 6.92 Å", "energy_meV_per_magnetic_atom": 68}, {"order": "spins opposed in all of the Mn–Mn pairs at 5.02 Å and none at 6.92 Å", "energy_meV_per_magnetic_atom": 195}]}, "ground_state": {"method": "r²SCAN+U+rVV10", "program": "dft", "energy_above_hull_meV_per_atom": 2}, "notes_on_the_results": {"notes": ["By their coarse meshes of k-points, the list's energies can be several meV off.", "The pairs that Cl bridges at over 140° are Mn–Cl–Mn at 5.02 Å (180°).", "This is the lowest state found from nine collinear starts. The list's distances and energies, per Mn, are from rougher runs with fewer k-points, on the structure relaxed from parallel spins. With the full k-points, and relaxed only where that promised a gain, the best other state lies 4.5 meV per Mn higher. The list leaves out further states, from +75 up.", "The electrons with a U may settle in several states, and this is the lowest that a search found in this cell.", "The ground state's Fermi level lies about 0.3 eV below a gap of about 3.1 eV, with 1 hole between them for every 15 atoms. It is a half-metal, with its gap in the minority spin.", "The crystal comes out as a metal with its U, which suits insulators: a U favours moments, and an order of charges or orbitals that would open a gap can be missed."]}}